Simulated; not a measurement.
{"formula": "Mg6Pt2Ag", "space_group": "P-3m1", "property": "optical response and colour of a metal", "method": {"name": "r²SCAN", "program": "dft", "known_error": "In our tests on 21 metals, its reflectance near 633 nm missed the measured one by 4 percentage points in the median, but by 19 to 28 in copper, TiN and AuAl₂, and in an earlier test by 38 in VN."}, "notes": ["The spectrum is that of independent particles, without local fields or spin–orbit coupling. The free electrons' damping isn't calculated, but taken as 0.1 eV. The transitions between bands are smeared by 0.1 eV, and their lifetimes, which would smooth peaks and dips, are left out.", "A reflectance is a flat surface's at normal incidence, and the colour is that of its mirror reflection in daylight. They and ε are means over polarisations. The film is free-standing and has that mean ε, and the sunlight is AM1.5G. The sphere is far smaller than the wavelength, and a value for a range is a mean over photon energy.", "The lowest plasmon is taken as the first energy at which ε₁ rises through zero with an ε₂ under 2, or under 5 if that zero is sharp. The strongest peak of energy loss can lie far higher. Over 8 eV ε₁ often grazes zero, so the plasmon can be many eV wide, and another zero could have counted. Its energy hasn't been tested against measurement."], "structure": {"cell": {"a": 4.606, "c": 8.607}, "sites": [["Mg", "2c", 0, 0, 0.306], ["Mg", "2d", "1/3", "2/3", 0.0961], ["Mg", "2d", "1/3", "2/3", 0.437], ["Pt", "2d", "1/3", "2/3", 0.7539], ["Ag", "1a", 0, 0, 0]], "relaxed_in": "r²SCAN", "starting_structure": "a calculated one from the Alexandria database"}, "values": {"unscreened_plasma_energy_of_free_electrons_eV": 6.45, "least_unscreened_plasma_energy_over_polarisations_eV": 5.91, "polarisation_of_plasmon_and_onset": "across c", "lowest_plasmon_eV": 12.71, "interband_onset_eV": null, "reflectance_percent": {"450 nm": 63, "550 nm": 64, "633 nm": 64, "650 nm": 66}, "permittivity_at_633_nm": {"ε1": -8.9, "ε2": 13}, "interband_ε2": {"0.5 eV": 74, "0.75 eV": 46, "1 eV": 23, "1.25 eV": 15, "1.5 eV": 13, "2 eV": 12, "3 eV": 7.9, "5 eV": 3.8}, "plasmonic_quality_−ε1/ε2_at_633_nm": 0.7, "colour_CIELAB": {"L*": 84, "a*": -1, "b*": 1, "C*": 1}, "sunlight_absorbed_by_an_opaque_piece_percent": 27, "daylight_through_a_10_nm_film_percent": 29, "width_of_hyperbolic_range_eV": 0.0, "absorption_of_a_small_sphere_in_water_um2_per_um3": {"400 to 700 nm": 22, "700 to 1350 nm": 4.0}, "mean_interband_ε2_from_800_to_2500_nm": 30}, "ground_state": {"method": "r²SCAN", "program": "dft", "energy_above_hull_meV_per_atom": 67, "magnetic_order": "none"}, "notes_on_the_results": {"notes": ["The free electrons' plasma energy is 6.45 eV (6.7 across c and 5.9 along c). The plasmon is given for light polarised across c, where the crystal conducts best. With the transitions between bands, the lowest plasmon lies at 12.71 eV, where that polarisation's ε₁ rises through zero and ε₂, with the free electrons' part, is 0.88.", "For light polarised across c, the ε₂ of the transitions between bands is already over 1 at 0.3 eV, the lowest energy that is looked at, so no onset is given. A clear window, in which it stays under 1 just above the plasmon, is looked for only where the plasmon lies under 5 eV.", "At 633 nm, depending on the polarisation, it reflects 68% across c and 58% along c, a contrast of 10 points.", "The absorption of a small sphere of it in water has no strong, clear peak between 0.5 and 5 eV, but rises to 134 μm² per μm³ by 5 eV. The sphere's plasmon needs ε₁ near −3.5 and a small ε₂."]}, "run_times": {"this_property": ["r²SCAN single point with independent-particle optics (9 atoms, 450 k-points, 117 bands, k·p interpolation between the k-points): 63 s on 4 vCPUs (AMD EPYC)."]}}